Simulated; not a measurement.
{"material": "amorphous Ge₂₅As₂₄Te₅₁", "nominal_atomic_percent": {"As": 24.0, "Ge": 25.0, "Te": 51.0}, "how_its_cells_were_made": "A learned potential (a NEP) cooled 6 melts of about 100 atoms (starting temperature 1200 K) at 0.7 K/ps, under 0.3 GPa, and another, PET-MAD, annealed them. VASP, in r²SCAN+rVV10 without spin, then relaxed each glass's atoms and volume at 0 K. The melts were cooled under a load, which was chosen to bring six trial glasses near their measured densities. So fast a quench leaves more disorder than a real glass has, and the composition may really crystallise or unmix.", "cell": "Number 5 of 6. One cell's values scatter about the glass's.", "atoms_in_the_cell": {"As": 24, "Ge": 25, "Te": 51}, "structure": {"method": "A learned potential's quench, last relaxed in r²SCAN+rVV10 by our DFT code.", "cubic_cell_side_angstrom": 14.796, "positions_angstrom": {"As": [[6.66, 3.27, 3.92], [4.8, 6.6, 10.77], [7.29, 1.5, 5.53], [12.75, 2.76, 2.86], [5.17, 9.89, 3.98], [5.08, 0.54, 13.65], [3.45, 6.94, 5.49], [4.79, 13.22, 12.37], [10.76, 1.96, 12.56], [12.99, 10.84, 4.47], [6.2, 14.05, 10.49], [13.25, 13.51, 11.41], [9.46, 8.46, 9.06], [10.21, 5.83, 11.52], [10.62, 6.9, 7.55], [4.72, 9.02, 6.27], [3.1, 5.42, 12.2], [11.2, 11.02, 2.78], [1.15, 9.75, 2.49], [11.51, 11.2, 6.42], [8.17, 6.72, 10.34], [5.23, 5.42, 6.36], [12.84, 8.39, 4.68], [12.49, 5.26, 2.74]], "Ge": [[7.08, 0.8, 12.2], [4.94, 13.59, 5.3], [4.52, 5.13, 8.79], [13.65, 6.03, 10.65], [6.33, 6.89, 14.7], [6.0, 3.13, 9.22], [0.44, 5.71, 8.66], [3.07, 11.04, 3.45], [11.69, 0.54, 10.71], [4.39, 7.68, 3.27], [2.11, 3.86, 5.77], [2.44, 13.6, 11.5], [8.5, 12.01, 4.6], [12.28, 11.82, 9.92], [5.55, 13.96, 2.9], [7.4, 8.71, 11.71], [13.74, 9.98, 13.89], [10.82, 8.25, 11.12], [3.0, 8.23, 10.33], [0.14, 13.25, 14.73], [2.06, 0.03, 3.24], [13.51, 2.74, 5.27], [4.7, 1.09, 9.87], [13.62, 3.68, 14.11], [8.88, 3.61, 2.83]], "Te": [[6.88, 7.44, 6.35], [6.58, 9.83, 9.52], [0.95, 1.4, 5.56], [9.31, 9.61, 3.99], [1.5, 7.57, 12.36], [3.93, 10.67, 10.07], [2.25, 3.82, 9.04], [5.48, 9.0, 13.47], [7.91, 13.14, 2.35], [10.53, 13.41, 5.36], [3.69, 12.74, 1.46], [6.75, 12.2, 6.55], [8.03, 3.06, 7.52], [12.5, 12.49, 13.78], [2.75, 8.04, 1.27], [12.39, 1.44, 14.55], [12.19, 9.12, 1.26], [3.08, 4.32, 3.31], [10.44, 1.6, 3.39], [12.79, 8.35, 7.36], [13.13, 9.5, 10.92], [0.61, 7.92, 4.37], [1.08, 11.56, 10.63], [9.25, 14.78, 13.38], [8.92, 6.36, 14.39], [3.75, 2.19, 12.11], [6.64, 6.74, 2.47], [12.26, 5.77, 0.07], [9.69, 11.97, 9.65], [2.54, 12.55, 5.53], [10.12, 5.7, 3.72], [13.43, 1.52, 8.94], [14.45, 13.94, 2.4], [8.54, 3.68, 0.21], [1.53, 11.11, 14.39], [14.19, 3.56, 11.59], [11.4, 5.0, 9.24], [1.63, 8.01, 8.15], [4.5, 5.1, 14.41], [14.37, 5.16, 6.1], [4.77, 1.19, 6.28], [11.72, 1.54, 6.72], [9.66, 14.67, 9.16], [0.55, 4.34, 1.11], [9.51, 9.58, 12.96], [7.5, 3.27, 11.38], [2.54, 14.68, 9.11], [13.54, 12.23, 7.69], [5.77, 1.66, 1.99], [2.51, 2.33, 1.42], [1.18, 0.36, 13.27]]}}, "density": {"method": "The volume that VASP's r²SCAN+rVV10 gave after the learned potential's quench.", "known_error": "It was about 4% under the measured density in 32 chalcogenide glasses and films.", "g_per_cm3": 5.19}, "thermal_conductivity": {"method": "Calculated by the harmonic theory of Allen and Feldman, in r²SCAN+rVV10 without spin, by our plane-wave PAW DFT code. That relaxed the cell's atoms again at its volume, to 0.003 eV/Å, and found its force constants by perturbation theory, at 300 eV and Γ. They were interpolated to 4×4×4 wavevectors, with the long-ranged forces of the Born charges. A mode's diffusivity sums its couplings to the others by the heat flux, and we gave that sum's delta function a Gaussian's standard deviation of 0.33 meV, which is four spacings of the lower half of the modes. The modes have Bose–Einstein statistics, and the structure is frozen at every temperature. Anharmonicity, the long free paths of sound waves, any electrons' heat and a film's interfaces are left out.", "known_error": "It usually reads low, and it failed its check on changes. For about 35 chalcogenide glasses and films at room temperature, it gave a median of about 0.75 of the measured value, and 0.6 to 1.15 for eight in ten. Most bulk selenides read about 0.7, as did Ge₂Sb₂Te₅, the best-measured film, while one laboratory's films and two Te-rich glasses mostly read high. It followed the changes among bulk Ge–Ga–Se glasses, but among like tellurides it did worse than assuming none. Other temperatures are unchecked, and many such glasses soften or crystallise below 600 K.", "at_300_k_w_per_m_k": 0.125, "along_x_y_and_z_at_300_k_w_per_m_k": [0.128, 0.115, 0.132], "by_temperature_w_per_m_k": {"100 K": 0.117, "150 K": 0.121, "200 K": 0.123, "250 K": 0.124, "300 K": 0.125, "400 K": 0.125, "500 K": 0.126, "600 K": 0.126}}, "dielectric_response": {"method": "Perturbation theory in r²SCAN+rVV10 by our DFT code, on one shifted k-point, with the ions' part from the harmonic modes at Γ. One soft mode can dominate that part in a cell.", "known_error": "These weren't checked against measurements, and defect levels in a quenched cell's gap can inflate them. In 99 chalcogenide cells the electronic constant was a median 6% above that of a method in VASP, and the static one 9%. In this cell, the program warned that the k-points may be too few for this response.", "electronic_dielectric_constant": 15.0, "static_dielectric_constant": 21.2, "mean_born_charges_e": {"As": 0.45, "Ge": 1.92, "Te": -1.15}}, "run_times": ["r²SCAN+rVV10 relaxation, perturbation theory with a field and Allen–Feldman sums in our DFT code (100 atoms): 2,582 s on 16 vCPUs (AMD EPYC)."]}